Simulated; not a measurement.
{"formula": "CuRh2S4", "space_group": "Fd-3m", "property": "sound speeds, the Debye temperature, and rough estimates of the thermal conductivity", "method": {"name": "Christoffel's equation for sound, starting from the crystal as relaxed in MS2", "program": "VASP 6.6.1", "run_in": "MS2", "by_quantity": ["Debye temperature, longitudinal speed of sound, transverse speed of sound: MS2, from the elastic constants"], "in_general": "The elastic constants, from strained cells in the ground state's own method, give the speeds and the Debye temperature. Cahill's model gives the conductivity of a glass, and Slack's formula a rough one for the crystal, with no scattering calculated and the anharmonicity guessed from Poisson's ratio. In our test on 51 measured crystals, with r²SCAN's elastic constants, Slack's was typically off by a factor of 2.6, either way. The ground state's own program gives the stresses. Our own scripts fit the elastic constants to them, and apply the published formulas."}, "values": {"longitudinal_sound_speed_of_a_polycrystal_in_km/s": 5.3, "shear_sound_speed_of_a_polycrystal_in_km/s": 2.32, "Debye_mean_of_the_sound_speeds_in_km/s": 2.61, "highest_sound_speed_in_any_direction_in_km/s": 5.54, "lowest_sound_speed_in_any_direction_in_km/s": 2.09, "acoustic_impedance_of_a_polycrystal_in_MRayl": 29.6, "Debye_temperature_from_the_elastic_constants_in_K": 303, "least_lattice_thermal_conductivity_at_300_K_by_Cahill's_model_in_W/(m_K)": 0.76, "lattice_thermal_conductivity_at_300_K_by_Slack's_formula_in_W/(m_K)": null}, "structure": {"origin_choice": 2, "cell": {"a": 9.816}, "sites": [["Cu", "8a", 0.125, 0.125, 0.125], ["Rh", "16d", 0.5, 0.5, 0.5], ["S", "32e", 0.259, 0.259, 0.259]], "relaxed_in": "MS2", "starting_structure": "a measured one from the Crystallography Open Database"}, "notes_on_the_results": {"notes": ["Sound, from the elastic constants by VASP's MS2: in a polycrystal 5.30 km/s lengthwise and 2.32 in shear, from a bulk modulus of 117 GPa, a shear modulus of 30.1 GPa and a density of 5.58 g/cm³. Its acoustic impedance is 29.6 MRayl.", "The three waves' speeds in km/s are 5.54, 2.09 and 2.09 along a. Over all directions they range from 2.09 to 5.54.", "Debye temperature: 303 K, from a mean speed of 2.61 km/s, which is over the single crystal's directions and weights the slowest waves most.", "Cahill's model gives 0.76 W/(m K) at 300 K for the conductivity that its lattice would have as a glass, which is roughly the least that it could have.", "In MS2 it is a metal, whose electrons carry and scatter heat, so Slack's estimate is left out."]}, "run_times": {"this_calculation": ["The learned potential PET-OMat, finite-difference Hessian to precondition DFT's relaxation, 2 runs (14 atoms): 13 s each on 4 vCPUs (AMD EPYC).", "VASP, MS2 relaxation in a fixed cell for the elastic constants, 2 runs (14 atoms, 9×9×9 k-mesh): 27 min (3 steps) and 37 min (4 steps) on 32 vCPUs (AMD EPYC).", "Together these used 34 vCPU-hours."]}}